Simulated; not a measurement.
{"formula": "BaSrS2", "space_group": "R-3m", "property": "Seebeck coefficient against doping and temperature", "of": {"carriers": "holes"}, "method": {"name": "Boltzmann equation at a constant relaxation time, on HSE06's bands with spin–orbit coupling, as our own script fitted them to its levels and r²SCAN's", "program": "The DFT code and BoltzTraP2 26.3.1", "known_error": "In our only tests with gaps over 1 eV in r²SCAN, on three oxides and TiCoSb, whose gaps reach 2.2 eV, it fell short of all 14 measured coefficients, typically by a third."}, "notes": ["BoltzTraP2 interpolated the bands from 253 k-points that symmetry leaves distinct, and misses further points near the edges by about 3 meV.", "Each mass is that of one parabolic band with as many holes and the same conductivity or Seebeck coefficient.", "The values without an axis are for grains of all orientations side by side.", "While one sign of carrier conducts, the coefficient depends on how the relaxation time changes with energy, and not on its length. The second set of values has scattering in proportion to the density of states, which in doped crystals missed measurements by more, nearly always falling short, and sometimes had the wrong sign.", "Doping only moves the Fermi level in the static crystal's bands, which is crude at 10²¹ per cm³. Phonon drag and polarons are left out, and whether the crystal can be so doped or so heated isn't calculated.", "The remaining notes are on the crystal's structure and ground state.", "The gap in r²SCAN+rVV10 is typically 20 to 30% too narrow, by our tests."], "values": {"net_doping_per_cm3": [1e+18, 1e+19, 1e+20, 1e+21], "seebeck_coefficient_microvolt_per_K": {"300 K": [553, 358, 180, 78], "600 K": [684, 487, 296, 149], "900 K": [765, 567, 372, 199]}, "seebeck_coefficient_with_scattering_by_density_of_states_microvolt_per_K": {"300 K": [461, 270, 110, 25], "600 K": [581, 384, 197, 59], "900 K": [653, 455, 262, 98]}, "seebeck_coefficient_by_axis_microvolt_per_K": {"a": {"300 K": [553, 357, 181, 78], "600 K": [685, 487, 297, 149], "900 K": [766, 568, 373, 198]}, "c": {"300 K": [554, 358, 179, 77], "600 K": [682, 485, 295, 149], "900 K": [765, 567, 372, 199]}}, "conductivity_over_relaxation_time_1e18_per_ohm_m_s": {"300 K": [0.028, 0.28, 2.7, 24], "600 K": [0.025, 0.25, 2.5, 23], "900 K": [0.022, 0.22, 2.2, 21]}, "conductivity_over_relaxation_time_by_axis_1e18_per_ohm_m_s": {"a": {"300 K": [0.027, 0.27, 2.6, 24], "600 K": [0.025, 0.25, 2.4, 23], "900 K": [0.022, 0.22, 2.2, 21]}, "c": {"300 K": [0.028, 0.28, 2.8, 24], "600 K": [0.025, 0.25, 2.5, 23], "900 K": [0.023, 0.23, 2.2, 21]}}, "fermi_level_below_the_valence_band_top_eV": {"300 K": [-0.09, -0.03, 0.04, 0.19], "600 K": [-0.26, -0.14, -0.01, 0.16], "900 K": [-0.46, -0.28, -0.09, 0.12]}, "conductivity_mass_in_electron_masses": {"300 K": [1.0, 1.0, 1.1, 1.2], "600 K": [1.1, 1.1, 1.1, 1.2], "900 K": [1.3, 1.3, 1.3, 1.4]}, "seebeck_mass_in_electron_masses": {"300 K": [1.6, 1.6, 1.7, 2.7], "600 K": [2.2, 2.2, 2.3, 3.0], "900 K": [2.7, 2.7, 2.8, 3.2]}, "highest_power_factor_over_relaxation_time_1e10_W_per_m_K2_s": {"300 K": 14, "600 K": 50, "900 K": 82}, "doping_at_that_power_factor_per_cm3": {"300 K": 1e+21, "600 K": 1e+21, "900 K": 1e+21}, "seebeck_coefficient_at_that_power_factor_microvolt_per_K": {"300 K": 78, "600 K": 149, "900 K": 199}, "with_a_coefficient_of_at_least_100_microvolt_per_K": {"highest_power_factor_over_relaxation_time_1e10_W_per_m_K2_s": {"300 K": 12}, "doping_at_that_power_factor_per_cm3": {"300 K": 5e+20}, "seebeck_coefficient_at_that_power_factor_microvolt_per_K": {"300 K": 100}}, "gap_of_these_bands_eV": 3.16}, "structure": {"cell": {"a": 4.382, "c": 21.543}, "sites": [["Ba", "3a", 0, 0, 0], ["Sr", "3b", 0, 0, 0.5], ["S", "6c", 0, 0, 0.2453]], "relaxed_in": "r²SCAN+rVV10", "starting_structure": "a calculated one from the Alexandria database"}, "ground_state": {"method": "r²SCAN+rVV10", "program": "dft", "energy_above_hull_meV_per_atom": 13, "magnetic_order": "none"}, "notes_on_the_results": {"notes": ["The bands are r²SCAN's, corrected by a fit to HSE06's own levels at 56 k-points. Near the edges the fit misses a point that is left out of it by about 1 meV, on average.", "The bands have a gap of 3.16 eV, against a gap of 2.61 eV in r²SCAN with spin–orbit coupling.", "Within 0.3 eV of their top, the valence bands have maxima at Γ (one valley), at Γ (one valley, 0.02 eV lower) and at Γ (one valley, 0.15 eV lower).", "The highest power factor is sought among the dopings of 10¹⁷ to 10²¹ per cm³ that give the coefficient the carriers' own sign, and leave the Fermi level within 0.5 eV of the gap. At 300, 600 and 900 K it is still rising at one of those limits. At 300 K its coefficient is under 100 μV/K in size, so the carriers' own conduction of heat would leave a poor thermoelectric."]}, "run_times": {"this_property": ["r²SCAN single point, 2 runs (4 atoms): 6 s (108 k-points) and 8 s (392 k-points) on 4 vCPUs (AMD EPYC).", "r²SCAN single point with band energies, 2 runs (4 atoms, 108 k-points): 6 s (bands at 8 k-points) and 8 s (bands at 68 k-points) on 4 vCPUs (AMD EPYC).", "r²SCAN+SOC single point with band energies, 3 runs (4 atoms, 108 k-points): from 12 s (bands at 8 k-points) to 18 s (bands at 48 k-points) on 4 vCPUs (Intel Xeon), summing to 43 s.", "r²SCAN+SOC single point with band energies, 2 runs (4 atoms, 108 k-points): 6 s (bands at 154 k-points) and 11 s (bands at 81 k-points) on 16 vCPUs.", "Gaussian-process model of a hybrid's correction to the bands, 3 runs: 1 to 2 s each on 4 vCPUs (AMD EPYC), summing to 4 s.", "HSE06+SOC single point with band energies, 2 runs (4 atoms, 49 k-points, light settings): 24 s (bands at 28 k-points) and 50 s (bands at 20 k-points) on 16 vCPUs.", "BoltzTraP2, band interpolation and Boltzmann transport (4 atoms, 6 bands, 253 irreducible k-points): 5 s on 4 vCPUs (AMD EPYC).", "BoltzTraP2, band interpolation and search for valleys (4 atoms, 6 bands, 253 irreducible k-points): 3 s on 4 vCPUs (AMD EPYC).", "Together these used 30 vCPU-minutes."]}}